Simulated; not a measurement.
{"subject": "Diffusion of one Ru adatom on one layer of pseudomorphic Pd on Cu(100)", "series": ["Adatoms on one layer of pseudomorphic Pd on Cu(100), in which the adatom changes", "Ru adatoms on Cu(100), with a pseudomorphic cap beneath them, in which the cap changes"], "substrate": "The cell has Cu₆₄Pd₁₆ and one adatom, in 10.07 × 10.07 Å at 90°, and is 22.6 Å high. It was cut from the fcc crystal (a = 3.561 Å in r²SCAN+rVV10), with close-packed rows along x, and its lowest 32 atoms are held. The added element's arrangement is a chosen model, begun on the sites that continue the metal's own stacking, and wasn't compared with others, such as mixed, clustered or misfitted ones. The clean slab was relaxed in each semilocal method, also from one random shake, after which it distorted by up to 0.44 Å in r²SCAN+rVV10 (which lowers the cell by 1.28 eV). Each method keeps its own lowest structure, and the others' began from r²SCAN+rVV10's. The lowest site's slab was also relaxed without its adatom. It ended under that clean slab, by 0.30 eV in r²SCAN+rVV10 (with atoms moved by up to 1.0 Å), 0.19 eV in PBEsol (with atoms moved by up to 1.0 Å) and 0.25 eV in RPBE (with atoms moved by up to 1.1 Å). So there adsorption energies count from that reconstructed layer, which this cell's size may select, and whose arrangement the site may or may not share. The clean surface's other values, the changes from it and the names of places are of the first structure. No other reconstruction was tried, whatever the real face does.", "method": {"r²SCAN+rVV10": "Plane-wave PAW in the DFT code, with a cutoff of 450 eV (the middle of a smooth one), 3 × 3 k-points centred on Γ, Gaussian smearing of 0.15 eV extrapolated to zero, and a dipole correction. Spin is collinear, with a free moment. Each site and saddle is converged to 0.03 eV/Å on DFT's own forces, and each saddle's DFT curvature along its path is negative or nearly zero, unless a doubt says otherwise. Forces had an SCF tolerance of 1e-6 eV an atom, which is looser than the default. Each energy had the default, and the program's search for lower electronic states.", "PBEsol": "Converged in the same way at its own lattice constant (+0.1%), with a cutoff of 420 eV. Its points began at r²SCAN+rVV10's, and it had no search of its own for other sites or paths.", "RPBE": "Converged in the same way at its own lattice constant (+3.2%), with a cutoff of 420 eV. Its points began at r²SCAN+rVV10's, and it had no search of its own for other sites or paths.", "search": "The learned potential PET-MAD-S v1.6.0 and then PET-OMat-S v1.0.0, corrected to this case's 154 r²SCAN+rVV10 points, proposed the structures. From 10 unlike places it found 15 sites and traced 82 paths between sites, and 10 exchanges with one surface atom, of which DFT followed the lowest if it came within about 0.6 eV of the hops. Every energy here is DFT's, but which sites a saddle joins, and the stability of each point in other directions, rest on that corrected potential.", "left_out": "The energies have no zero-point or thermal part, and no spin–orbit coupling. The cell is neutral, and the surface has no defects but those named."}, "known_errors": ["No measurement on a strained, capped, alloyed or partly covered metal was compared. Against 87 measured barriers on flat faces, mostly of metals, r²SCAN+rVV10's median error is 26% (0.08 eV), more often too high than too low, which misses our mark of 20%. Between cases that share an adatom or a substrate and differ by over 0.1 eV, it has the right order in 169 of 186 pairs, with a mean error of 47% of the mean difference. The measurements have errors too, and those of different laboratories sometimes differ severalfold. On the 67 that all three have, the median errors are 25% in r²SCAN+rVV10, 26% in PBEsol and 19% in RPBE.", "Against 26 measured adsorption energies of metal atoms, nearly all on metals, r²SCAN+rVV10's median error is 26% (0.53 eV; always guessing the measured median gives 15%), and it binds too strongly in 21. That misses our mark of 10%.", "A harder search from other starts, begun on another potential, was made for 24 random cases of this sort. It changed none of 31 barriers by over 0.03 eV, and 2 more had a value in only one of the searches. Rearranged structures are only met by chance, and it met one over 0.1 eV below the usual search's lowest in 1 of those cases. In one its lowest site was 1.6 eV (20%) higher.", "In 15 random cases on flat metals, two more layers with a finer k-mesh and more vacuum changed barriers by a mean of 0.01 eV (2% of their mean size) and at most 0.03 eV, and adsorption energies by a mean of 0.04 eV (1% or less of their mean size) and at most 0.14 eV. In 1 case the larger cell gave no barrier. In one more the two cells' lowest sites were unlike structures, 2.8 eV apart.", "In 11 random cases on flat metals, a wider cell changed barriers by a mean of 0.01 eV (3% of their mean size) and at most 0.07 eV, and adsorption energies by a mean of 0.04 eV (1% of their mean size) and at most 0.11 eV. In one more the two cells' lowest sites were unlike structures, 1.1 eV apart."], "meanings": "An adsorption energy is from the clean slab and the free atom, and is negative where the atom binds. A barrier for hopping is the highest saddle on the lowest route that was found from the adatom's lowest site to a copy of it, less that site's energy. A structure counts as rearranged, and not as a site, if an atom of the slab has left its place, or if the adatom lies over 2 Å below where it would touch the slab from above (by covalent radii).", "doubts": ["Some of these results are doubtful; see the notes after them."], "energies_eV": {"adsorption energy": {"r²SCAN+rVV10": -3.896, "PBEsol": -4.672, "RPBE": -3.319}, "adsorption energy in the rearranged structure": {"r²SCAN+rVV10": -4.619}}, "not_found": ["The barrier for hopping in the easiest direction isn't given in r²SCAN+rVV10, PBEsol and RPBE, as r²SCAN+rVV10's lowest route slides a whole endless row of the surface, which only so small a cell allows. That route's top lies 0.54, 0.67 and 0.65 eV above the site.", "The barrier for exchange with a surface atom isn't given in r²SCAN+rVV10, PBEsol and RPBE, as r²SCAN+rVV10's lowest route slides a whole endless row of the surface, which only so small a cell allows. That route's top lies 0.44, 0.46 and 0.40 eV above the site."], "agreement_between_methods": ["The adsorption energy spans 1.353 eV among these 3 methods, or 34% of their mean size.", "They agree on the sign of each energy that more than one of them gives."], "sites_and_saddles_in_r²SCAN+rVV10": {"lowest site": {"nearest_neighbours_A": "1 Pd at 2.52, 3 Pd at 2.53", "height_over_the_clean_slab's_outermost_atom_A": 1.65, "most_displaced_atom_of_the_slab": "Pd, by 1.02 Å, with its neighbours 2 Pd at 2.52, 2 Cu at 2.56, 2 Pd at 2.69, 2 Pd at 2.70 Å", "adatom's_Bader_charge_e": 0.39, "adatom's_Hirshfeld_moment_muB": 2.94, "cell's_moment_muB": 4.18, "change_in_the_work_function_eV": -0.5, "atoms_around_the_adatom_A": "Ru 0.00 0.00 0.00; Pd -1.37 1.29 -1.68; Pd -1.37 -1.29 -1.68; Pd 1.37 -1.29 -1.69; Pd 1.37 1.29 -1.69; Cu -0.04 0.00 -3.58; Pd 3.73 0.00 -1.45"}, "saddle of the hop, whose barrier isn't given": {"energy_over_the_lowest_site_eV": 0.536, "nearest_neighbours_A": "1 Pd at 2.44, 2 Pd at 2.49", "height_over_the_clean_slab's_outermost_atom_A": 1.79, "most_displaced_atom_of_the_slab": "Pd, by 1.09 Å, with its neighbours 1 Ru at 2.49, 1 Pd at 2.49, 1 Cu at 2.55, 1 Pd at 2.59, 1 Cu at 2.59, 1 Pd at 2.75, 1 Pd at 2.78, 1 Pd at 2.85 Å", "adatom's_Bader_charge_e": 0.4, "adatom's_Hirshfeld_moment_muB": 3.02, "cell's_moment_muB": 4.39, "change_in_the_work_function_eV": -0.51, "adatom's_rough_share_of_the_motion_along_the_path": 0.62, "atoms_around_the_adatom_A": "Ru 0.00 0.00 0.00; Pd 1.37 0.00 -2.02; Pd -1.46 -1.29 -1.55; Pd -1.46 1.30 -1.55; Pd 1.12 -2.50 -1.81; Pd 1.12 2.51 -1.81; Cu -0.11 -1.27 -3.77; Cu -0.11 1.27 -3.77"}, "saddle of the exchange, whose barrier isn't given": {"energy_over_the_lowest_site_eV": 0.442, "nearest_neighbours_A": "2 Pd at 2.50, 1 Pd at 2.55, 1 Pd at 2.56", "height_over_the_clean_slab's_outermost_atom_A": 1.69, "most_displaced_atom_of_the_slab": "Pd, by 0.54 Å", "adatom's_Bader_charge_e": 0.4, "adatom's_Hirshfeld_moment_muB": 2.96, "cell's_moment_muB": 4.33, "change_in_the_work_function_eV": -0.5, "adatom's_rough_share_of_the_motion_along_the_path": 0.0, "atoms_around_the_adatom_A": "Ru 0.00 0.00 0.00; Pd -0.97 -1.57 -1.68; Pd 1.04 1.47 -1.73; Pd 1.61 -1.15 -1.61; Pd -1.54 1.14 -1.69; Cu -0.02 -0.07 -3.60; Pd -0.53 3.60 -1.54; Pd -3.45 -1.12 -1.70; Pd 3.53 1.10 -1.75"}, "end of the exchange": {"nearest_neighbours_A": "1 Pd at 2.46, 1 Pd at 2.51, 1 Pd at 2.52, 1 Pd at 2.58, 2 Cu at 2.65, 2 Cu at 2.67, 1 Pd at 2.67", "height_over_the_clean_slab's_outermost_atom_A": -0.03, "most_displaced_atom_of_the_slab": "Pd, by 2.21 Å, with its neighbours 1 Ru at 2.51, 1 Pd at 2.66, 1 Pd at 2.68, 1 Pd at 2.70 Å", "place": "in the place of the atom that it pushed out", "adatom's_Bader_charge_e": 0.29, "adatom's_Hirshfeld_moment_muB": 1.99, "cell's_moment_muB": 3.09, "change_in_the_work_function_eV": -0.32, "atoms_around_the_adatom_A": "Ru 0.00 0.00 0.00; Pd 0.03 2.45 -0.06; Pd 1.27 -1.15 1.83; Pd -0.02 -2.52 -0.08; Pd -2.58 0.02 -0.07; Cu 1.28 -1.25 -1.96; Cu -1.26 -1.24 -1.98; Cu -1.25 1.27 -1.99; Cu 1.29 1.25 -1.98; Pd 2.67 0.03 -0.10; Pd -2.61 2.54 -0.07; Pd -2.65 -2.50 -0.07; Pd 2.67 -2.51 -0.05; Pd 2.68 2.54 -0.08; Cu 0.02 0.00 -3.76"}, "other site 1": {"energy_over_the_lowest_site_eV": 0.0, "nearest_neighbours_A": "2 Pd at 2.52, 2 Pd at 2.53", "height_over_the_clean_slab's_outermost_atom_A": 1.65, "most_displaced_atom_of_the_slab": "Pd, by 1.02 Å, with its neighbours 2 Pd at 2.52, 2 Cu at 2.56, 2 Pd at 2.69, 2 Pd at 2.70 Å", "adatom's_Bader_charge_e": 0.39, "adatom's_Hirshfeld_moment_muB": 2.94, "cell's_moment_muB": 4.18, "change_in_the_work_function_eV": -0.5, "atoms_around_the_adatom_A": "Ru 0.00 0.00 0.00; Pd 1.29 1.37 -1.68; Pd -1.29 1.37 -1.68; Pd 1.29 -1.37 -1.69; Pd -1.29 -1.37 -1.69; Cu 0.00 0.05 -3.58; Pd 0.00 -3.73 -1.45"}, "rearranged structure": {"energy_over_the_lowest_site_eV": -0.724, "nearest_neighbours_A": "1 Pd at 2.47, 1 Pd at 2.49, 1 Pd at 2.51, 1 Pd at 2.58, 1 Pd at 2.60, 1 Cu at 2.61, 1 Pd at 2.62, 1 Pd at 2.79", "height_over_the_clean_slab's_outermost_atom_A": 0.24, "most_displaced_atom_of_the_slab": "Cu, by 2.56 Å, with its neighbours 2 Pd at 2.44, 2 Cu at 2.51, 2 Pd at 2.51, 1 Cu at 2.52, 1 Pd at 2.54, 1 Pd at 2.68 Å", "adatom's_Bader_charge_e": 0.39, "adatom's_Hirshfeld_moment_muB": 2.13, "cell's_moment_muB": 3.52, "change_in_the_work_function_eV": -0.36, "atoms_around_the_adatom_A": "Ru 0.00 0.00 0.00; Pd 0.18 -2.46 0.01; Pd 1.67 0.78 1.67; Pd 0.25 2.49 0.02; Pd -2.24 -1.25 -0.29; Pd 1.33 0.08 -2.23; Cu -1.20 0.06 -2.32; Pd -2.25 1.30 -0.30; Pd 2.55 -1.11 -0.14; Cu 2.64 1.37 -0.49; Cu -1.07 -2.45 -2.26; Cu -1.05 2.56 -2.27; Cu 1.42 -2.47 -2.25; Cu 1.42 2.65 -2.28"}}, "clean_surface": {"work_function_eV": {"r²SCAN+rVV10": 5.12, "PBEsol": 5.21, "RPBE": 4.9}, "top_layer's_d_band_centre_from_the_Fermi_level_eV": {"r²SCAN+rVV10": {"Pd": -2.25}}}, "free_atom": {"moment_muB": {"r²SCAN+rVV10": 4.0, "PBEsol": 4.0, "RPBE": 4.0}}, "notes_on_the_results": {"doubts": ["The search in r²SCAN+rVV10 ended with a site or path that DFT hadn't converged and that might change a barrier.", "r²SCAN+rVV10 converged on a lower minimum than the one given, which the search's last paths don't include, so it may have missed a lower site.", "The search met a structure in which the atom has gone beneath the surface, or displaced or reacted with its atoms, and which is 0.72 eV lower in r²SCAN+rVV10. So any barriers are those of a metastable adatom, and the barrier to that structure, which wasn't calculated, may be lower.", "At the saddle of the hop an atom far from the adatom has moved by 1.0 Å, so its energy probably depends on the cell's size.", "At the saddle of the exchange an atom far from the adatom has moved by 0.5 Å, so its energy probably depends on the cell's size.", "At the end of the exchange an atom far from the adatom has moved by 1.0 Å, so its energy probably depends on the cell's size."]}, "run_times": ["r²SCAN+rVV10 relaxation of a bulk metal in the DFT code (1 atoms): 8 s on 8 vCPUs (AMD EPYC).", "r²SCAN+rVV10 relaxation of a clean slab (80 atoms): 421 s on 16 vCPUs (AMD EPYC).", "search for sites and paths on the learned potential PET-MAD-S v1.6.0 (81 atoms): 3,185 s on 8 vCPUs (Intel Xeon).", "r²SCAN+rVV10 single points that steer the search in the DFT code, 29 runs (81 atoms): 100 to 698 s each on 16 vCPUs (AMD EPYC, Intel Xeon).", "search for sites and paths on the learned potential PET-OMat-S v1.0.0, corrected to the DFT points so far, 18 runs (81 atoms): 759 to 2,339 s each on 16 vCPUs (AMD EPYC, Intel Xeon).", "r²SCAN+rVV10 points that settle a minimum, and its search for lower states, in the DFT code, 5 runs (81 atoms): 805 to 1,252 s each on 16 vCPUs (AMD EPYC 9755, Intel Xeon).", "r²SCAN+rVV10 points that settle a saddle, and its search for lower states, in the DFT code, 11 runs (81 atoms): 452 to 1,707 s each on 16 vCPUs (AMD EPYC, Intel Xeon).", "r²SCAN+rVV10 single point of a clean slab, with the search for lower states, in the DFT code (80 atoms): 377 s on 16 vCPUs (AMD EPYC).", "r²SCAN+rVV10 states of a free atom in the DFT code (1 atoms): 40 s on 8 vCPUs (AMD EPYC).", "r²SCAN+rVV10 single points for the adatom's vibrations in the DFT code, 2 runs (81 atoms): 869 to 1,449 s each on 16 vCPUs (Intel Xeon).", "PBEsol relaxation of a bulk metal in the DFT code (1 atoms): 7 s on 8 vCPUs (AMD EPYC).", "PBEsol relaxation of a clean slab, 2 runs (80 atoms): 18 to 252 s each on 16 vCPUs (AMD EPYC).", "PBEsol single point of a clean slab, with the search for lower states, in the DFT code (80 atoms): 348 s on 16 vCPUs (AMD EPYC).", "PBEsol states of a free atom in the DFT code (1 atoms): 14 s on 8 vCPUs (AMD EPYC).", "PBEsol points that settle a saddle, and its search for lower states, in the DFT code, 4 runs (81 atoms): 366 to 720 s each on 16 vCPUs (AMD EPYC, AMD EPYC 9755).", "PBEsol points that settle a minimum, and its search for lower states, in the DFT code, 2 runs (81 atoms): 267 to 597 s each on 16 vCPUs (AMD EPYC, AMD EPYC 9755).", "RPBE relaxation of a bulk metal in the DFT code (1 atoms): 6 s on 8 vCPUs (AMD EPYC).", "RPBE relaxation of a clean slab, 2 runs (80 atoms): 21 to 238 s each on 16 vCPUs (AMD EPYC).", "RPBE single point of a clean slab, with the search for lower states, in the DFT code (80 atoms): 441 s on 16 vCPUs (Intel Xeon).", "RPBE states of a free atom in the DFT code (1 atoms): 16 s on 8 vCPUs (AMD EPYC).", "RPBE points that settle a saddle, and its search for lower states, in the DFT code, 4 runs (81 atoms): 576 to 1,162 s each on 16 vCPUs (Intel Xeon, Intel Xeon 6975P-C).", "RPBE points that settle a minimum, and its search for lower states, in the DFT code, 2 runs (81 atoms): 630 to 730 s each on 16 vCPUs (AMD EPYC 9755, Intel Xeon).", "r²SCAN+rVV10 points that settle a minimum, and its search for lower states, in the DFT code, 6 runs (81 atoms): 45 to 68 s each on one H100.", "r²SCAN+rVV10 points that settle a saddle, and its search for lower states, in the DFT code, 8 runs (81 atoms): 42 to 63 s each on one H100.", "r²SCAN+rVV10 single points that steer the search in the DFT code, 2 runs (81 atoms): 16 to 18 s each on one H100.", "r²SCAN+rVV10 single points for the adatom's vibrations in the DFT code (81 atoms): 39 s on one H100.", "PBEsol points that settle a saddle, and its search for lower states, in the DFT code (81 atoms): 41 s on one H100.", "RPBE points that settle a saddle, and its search for lower states, in the DFT code (81 atoms): 48 s on one H100.", "r²SCAN+rVV10 relaxation of a clean slab (80 atoms): 13 s on one H100.", "r²SCAN+rVV10 single point of a clean slab, with the search for lower states, in the DFT code (80 atoms): 27 s on one H100.", "PBEsol relaxation of a clean slab (80 atoms): 19 s on one H100.", "PBEsol single point of a clean slab, with the search for lower states, in the DFT code (80 atoms): 21 s on one H100.", "RPBE relaxation of a clean slab (80 atoms): 11 s on one H100.", "RPBE single point of a clean slab, with the search for lower states, in the DFT code (80 atoms): 22 s on one H100."]}